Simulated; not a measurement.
{"formula": "CaRuSi3", "space_group": "I4mm", "property": "orbital make-up of the electronic states", "method": {"name": "r²SCAN, with Löwdin's projections of the states", "program": "our DFT code", "known_error": "In our tests on 61 crystals, our DFT code and VASP agreed within 0.05 eV on a centre and 1 point on a share nine times in ten, but another choice of orbitals often changes a share by 10 to 60% of itself, and typically moves a centre by 0.1 eV, or by 0.3 for an early metal's d and 0.7 for a metal's p."}, "notes": ["Our DFT code projects the states on free atoms' orbitals, made orthogonal by Löwdin's method, and our own script averages over energy, so counts and shares are approximate.", "A shell's centre is the mean energy of the middle 80% of its filled states, over all its element's atoms, and its marks are the means around their 10% and 90% points. Its count includes its share of the bonds, so a formally empty shell has one too.", "Energies are from the Fermi level, and states are counted down to −12 eV, or −17 for Si 3p. A shell may have gaps between its marks, so its centre is a mean and needn't be a level. Weight in a distant band can pull a mark far out, and the centre too.", "Densities of states are of both spins, and are converged to about 5%, except beside narrow peaks and in dips. Those at the Fermi level are averaged over about 0.1 eV, so beside a steep edge they take in its tail.", "The rest of the states lies in shells that aren't named, such as most elements' outer s, or in no orbital, as between the atoms. Most metals' empty p shells aren't projected on, so their neighbours' counts and shares take in part of that weight.", "The empty d shell of Ca is projected on for the shares, and not for the counts.", "The d shell of Ca is wide enough to take in part of the neighbours' states, so its weight at the Fermi level can be too high."], "values": {"filled_shells": {"Ru 4d": {"electrons_per_atom": 7.7, "centre_eV": -2.73, "lower_mark_eV": -5.2, "upper_mark_eV": -0.9}, "Si 3p": {"electrons_per_atom": 2.8, "centre_eV": -3.73, "lower_mark_eV": -8.4, "upper_mark_eV": -0.8}}, "states_at_the_fermi_level_per_eV_per_atom": 0.39, "mean_states_per_eV_per_atom_in_ranges_from_the_fermi_level": {"−1.5 to 0 eV": 0.46, "−0.3 to 0 eV": 0.4, "0 to 0.3 eV": 0.47, "0 to 1.5 eV": 0.32}, "shares_at_the_fermi_level_percent": {"Si 3p": 38, "Ru 4d": 30, "Ca 3d": 13, "the rest": 19}, "states_at_the_fermi_level_per_eV_per_atom_of_its_element": {"Ca 3d": 0.26, "Ru 4d": 0.58, "Si 3p": 0.24}}, "structure": {"cell": {"a": 4.114, "c": 10.134}, "sites": [["Ca", "2a", 0, 0, 0], ["Ru", "2a", 0, 0, 0.3487], ["Si", "2a", 0, 0, 0.5845], ["Si", "4b", 0, 0.5, 0.2369]], "relaxed_in": "r²SCAN", "starting_structure": "a calculated one from the Alexandria database"}, "ground_state": {"method": "r²SCAN", "program": "our DFT code", "energy_above_hull_meV_per_atom": 92, "magnetic_order": "none"}, "notes_on_the_results": {"notes": ["Within 1.5 eV of the Fermi level the density of states, per eV and atom and averaged over about 0.1 eV, is highest (0.59) at the lower end of that range. Within 1.5 eV of the Fermi level it is lowest (0.21) at +1.15 eV."]}, "run_times": {"this_property": ["Our DFT code, r²SCAN single point with density of states, 2 runs (5 atoms, 9×9×9 k-mesh, 17×17×17 k-mesh for the density of states): 32 to 33 s each on 4 vCPUs (AMD EPYC).", "Of these, the runs added for the analysis of the shells (methods run: r²SCAN) used 2.1 vCPU-minutes.", "Of these, the runs added for the analysis of the Fermi level (methods run: r²SCAN) used 2.2 vCPU-minutes.", "A calculation may also rest on runs that weren't added for it."]}}